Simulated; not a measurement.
{"formula": "CrSb2", "space_group": "Pnnm", "property": "relaxed structure and ground state", "method": {"name": "PBEsol", "program": "VASP 6.6.1", "in_general": "The crystal is relaxed with density functional theory in VASP, a plane-wave PAW code, using PBEsol, a GGA functional, with spin. DFT starts from a learned potential's guess (PET-MAD or PET-OMat) where that lies near the starting structure, and from the starting structure too where the guess goes far. A few collinear magnetic orders are tried wherever a moment survives, and the relaxation keeps the starting symmetry unless such an order lowers it. All this is at 0 K, for perfectly ordered crystals, without zero-point energy, spin–orbit coupling, a Hubbard U or long-range dispersion forces. VASP gives the energies, forces and stresses, and our own optimiser moves the atoms and the cell, with the stress corrected for the finite cutoff."}, "values": {"volume_Å3_per_atom": 21.9, "density_g_per_cm3": 7.47, "formation_energy_eV_per_atom": 0.064, "band_gap_eV": 0.06, "least_direct_gap_eV": 0.29, "magnetic_order": "antiferromagnetic", "net_spin_moment_μB_per_formula_unit": 0.0, "largest_atomic_spin_moment_μB": 2.42}, "structure": {"cell": {"a": 5.959, "b": 6.793, "c": 3.246}, "sites": [["Cr", "2a", 0, 0, 0], ["Sb", "4g", 0.1833, 0.3615, 0]], "relaxed_in": "PBEsol", "starting_structure": "a measured one from the Crystallography Open Database", "before_relaxation": {"space_group": "Pnnm", "cell": {"a": 6.027, "b": 6.874, "c": 3.272}, "sites": [["Cr", "2a", 0, 0, 0], ["Sb", "4g", 0.1764, 0.3638, 0]]}}, "measured": ["Measured at an unlisted temperature: a = 6.027 Å, b = 6.874 Å and c = 3.272 Å (Acta Chemica Scandinavica A 33, 469, 1979; COD 9012573). The relaxed volume is 3.1% smaller. In the measured cell, the relaxed fractional coordinates put every atom within 0.05 Å of its measured place."], "notes_on_the_results": {"notes": ["Relaxed CrSb₂: space group Pnnm, 6 atoms in the primitive cell, 21.90 Å³ per atom, 7.47 g/cm³", "Neighbours: Cr has 6 Sb (4 at 2.66 and 2 at 2.69 Å) and 2 Cr at 3.25 Å. Sb has 3 Cr (2 at 2.66 and 1 at 2.69 Å) and 1 Sb at 2.88 Å.", "Formation energy: 0.064 eV per atom, from bcc Cr (space group Im-3m) and rhombohedral Sb (space group R-3m).", "Magnetism: antiferromagnetic, with no net moment. Spins are opposed in all of the Cr–Cr pairs at 3.25 Å. The spins form alternating (011) layers, 2.9 Å apart. The moments within atomic spheres, whose radii are about 0.4 of each atom's shortest bond and so grow with it, are Cr ±2.42, Sb ±0.04 μB.", "This is the lowest state found from 20 collinear starts. On the structure relaxed from parallel spins, rougher runs with fewer k-points give the states these energies in meV per Cr, by the share of Cr–Cr pairs that are opposed: this order (all at 3.16 Å, none at 6.01 Å and all at 6.76 Å), −111; all at 3.16 Å, none at 6.01 Å and half at 6.76 Å, −106; all at 3.16 Å, half at 6.01 Å and all at 6.76 Å, −103; all at 3.16 Å, half at 6.01 Å and half at 6.76 Å, −101; parallel, 0. With each relaxed and with the full k-points, this state lies 136 meV per Cr below parallel spins. The list leaves out further states, from −100 up.", "This order strains the crystal by up to 0.6% and shifts atoms by up to 0.01 Å, which is averaged out in the structure above.", "Band gap (PBEsol): 0.06 eV, indirect. The least direct gap is 0.29 eV. That is in the zone of the magnetic cell, which is twice as large as the crystal's primitive cell and folds its bands."]}, "run_times": {"this_calculation": ["VASP, PBEsol single point, 29 runs: from 23 s (6 atoms, 200 k-points, light settings) to 18 min (12 atoms, 320 k-points, spin-polarised) on 16 vCPUs, summing to 1.8 h.", "VASP, PBEsol single point, 7 runs (24 atoms, spin-polarised): from 5.1 min (48 k-points, light settings) to 64 min (160 k-points) on 32 vCPUs, summing to 2.3 h.", "The learned potential PET-OMat, finite-difference Hessian to precondition DFT's relaxation, 9 runs: from 8 s (12 atoms) to 11 s (6 atoms) on 4 vCPUs, summing to 85 s.", "VASP, PBEsol relaxation, 7 runs (spin-polarised): from 3.3 min (6 atoms, 168 k-points, 3 steps) to 28 min (6 atoms, 144 k-points, 12 steps) on 16 vCPUs, summing to 90 min.", "VASP, PBEsol relaxation, 2 runs (24 atoms, 48 k-points, spin-polarised, 4 steps): 38 to 41 min each on 32 vCPUs (Intel Xeon).", "VASP, PBEsol single point with band energies (12 atoms, 320 k-points, bands at 286 k-points, spin-polarised): 72 min on 16 vCPUs (AMD EPYC).", "Together these used 187 vCPU-hours."]}}